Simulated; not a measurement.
{"formula": "Co2Si3P", "space_group": "P-4m2", "property": "plasma frequency and Fermi velocity", "method": {"name": "r²SCAN", "program": "The DFT code and BoltzTraP2 26.3.1", "known_error": "In our tests on 28 metals, its plasma frequencies missed the measured ones by 13% in the median and were mostly too high, most of all in the magnets Fe and FeSn, at 1.7 and 2.6 times the measured."}, "notes": ["BoltzTraP2 interpolated the bands from 252 irreducible k-points. The sums over the Fermi surface are at 300 K, without spin–orbit coupling. The plasma frequency is Drude's, unscreened. All electrons are taken to have one mean free path λ, which isn't calculated. Correlations that make electrons heavier are left out.", "The remaining notes are on the crystal's structure and ground state.", "r²SCAN puts the magnetic metals Cr, Fe and Co too low in energy beside many of their compounds, so one that has been made can seem unstable, most of all where that element is among its competing phases."], "structure": {"cell": {"a": 3.746, "c": 5.294}, "sites": [["Co", "2g", 0, 0.5, 0.258], ["Si", "1a", 0, 0, 0], ["Si", "1b", 0.5, 0.5, 0], ["Si", "1c", 0.5, 0.5, 0.5], ["P", "1d", 0, 0, 0.5]], "relaxed_in": "r²SCAN", "starting_structure": "a calculated one from the Open Quantum Materials Database"}, "values": {"plasma_frequency_eV": 5.29, "rms_fermi_velocity_1e5_m_per_s": 7.32, "resistivity_times_mean_free_path_1e-16_ohm_m2": 13.7, "lowest_plasma_frequency_eV": 5.18, "highest_plasma_frequency_eV": 5.34, "resistivity_times_mean_free_path_along_best_axis_1e-16_ohm_m2": 13.5, "resistivity_times_mean_free_path_along_worst_axis_1e-16_ohm_m2": 14.4}, "ground_state": {"method": "r²SCAN", "program": "dft", "energy_above_hull_meV_per_atom": 64, "magnetic_order": "none"}, "notes_on_the_results": {"notes": ["The plasma frequency is 5.34 eV in the ab plane and 5.18 along c, with a root mean square of 5.29. On their own k-mesh, these sums have 0.25 states per eV and atom at the Fermi level.", "The resistivity times λ is 13.5 × 10⁻¹⁶ Ω m² in the ab plane and 14.4 along c, with a harmonic mean of 13.7."]}, "run_times": {"this_property": ["r²SCAN single point with band energies, 3 runs (6 atoms, 576 k-points): from 22 s (bands at 105 k-points) to 38 s (bands at 320 k-points) on 4 vCPUs (Intel Xeon), summing to 93 s.", "BoltzTraP2, band interpolation and Boltzmann transport, 2 runs (6 atoms, 3 bands): 8 s (105 irreducible k-points) and 10 s (252 irreducible k-points) on 4 vCPUs (AMD EPYC).", "Together these used 7.4 vCPU-minutes."]}}